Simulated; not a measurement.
{"formula": "RbNaZn2P2", "space_group": "P-3m1", "property": "point defect", "of": {"defect": "Zn vacancy"}, "method": {"name": "HSE06 supercell at one k-point, with the atoms held where r²SCAN left them after a search in PBEsol, and corrected for its size", "program": "VASP 6.6.1, with our DFT code for the band gap and the permittivities, and pydefect 0.10.1 for the correction", "known_error": "This sort of defect wasn't checked systematically, but donors' levels deeper than 0.1 eV were 0.3 eV from measured ones on average, and anion vacancies' 0.5 eV; it binds localised holes less deeply than our study in r²SCAN, by up to 2 eV in the widest gaps."}, "notes": ["Charges from +4 to −2 were calculated, in a supercell of 54 atoms whose images lie 11.9 Å apart. There, at one mean-value k-point, away from Γ, VASP relaxed 33 defect structures with PBEsol, and then, with r²SCAN, the best at each charge that the defect held. A relaxation stops, often at its first step in the second functional, once it is predicted to gain under 4 meV more in the first or 8 meV in the second, and that gain is counted. One that runs out of steps may have up to 50 meV left. The size correction (after Kumagai and Oba) uses a static permittivity of 8.8 to 13.1 by axis.", "At a charge of 0 or above, the vacancy's holes can bond the anions around it in many ways. So further starting structures brought those anions together, or moved one towards the empty site. The most promising new structures, if any, were also relaxed in r²SCAN, and count where it finds them clearly lower. A still lower one isn't ruled out.", "Only the nearest neighbours are listed, so longer bonds may be left out.", "The remaining notes are on the crystal's structure and ground state.", "The gap in r²SCAN is typically 20 to 30% too narrow, by our tests."], "caution": "Some of these results are doubtful; see the notes after them.", "structure": {"cell": {"a": 4.046, "c": 9.678}, "sites": [["Rb", "1a", 0, 0, 0], ["Na", "1b", 0, 0, 0.5], ["Zn", "2d", "1/3", "2/3", 0.2854], ["P", "2d", "1/3", "2/3", 0.7206]], "relaxed_in": "r²SCAN", "starting_structure": "a calculated one from the Open Quantum Materials Database"}, "values": {"host_band_gap_eV": 1.61, "stable_charges": [2, -1, -2], "transition_levels": [{"charges": "+2/-1", "above_valence_band_eV": 0.37, "below_conduction_band_eV": 1.24}, {"charges": "-1/-2", "above_valence_band_eV": 0.88, "below_conduction_band_eV": 0.73}]}, "ground_state": {"method": "r²SCAN", "program": "our DFT code", "energy_above_hull_meV_per_atom": 0, "magnetic_order": "none"}, "notes_on_the_results": {"notes": ["VASP then ran HSE06 on seven of the defect's structures and on the perfect cell, with the atoms held. Those are the states that were stable in r²SCAN or might become so, and the hybrid hasn't tested any other charge. The valence-band top is the perfect cell's highest level, moved by r²SCAN's step from its k-point to the true top, and the gap of 1.6 eV is HSE06's by our DFT code.", "As the Fermi level rises through the gap, the defect's charge goes from +2 to −1, then −2. (+2/−1) lies 0.37 eV above the valence-band top and 1.24 eV below the conduction-band bottom. It takes more than one electron at once (negative U), and there the charge +1 lies 0.21 eV higher and 0 lies 0.37 eV higher. (−1/−2) lies 0.88 eV above the valence-band top and 0.73 eV below the conduction-band bottom.", "Counting from the valence-band top, the study from r²SCAN's energies, in the same gap, has (+2/−1) unsettled at 0.19 eV; (−1/−2) at 1.12 eV. That study's energy at a charge of −1 isn't plain r²SCAN's, whose self-interaction tends to spread a carrier. The trapped hole's energy is taken from its orbital, as calculated in the same structure without that carrier. Not all of that study's levels are settled.", "At a charge of −2, its 3 nearest P (at first 2.34 Å away) move by under 0.05 Å on average. At a charge of −1, with one unpaired electron and 36% of the atoms' spin on one P, its 3 nearest P (at first 2.34 Å away) move about 0.05 Å outwards. At a charge of +2, one P atom nearby moves 2.3 Å, into the empty site, and then has 2 P at 2.28 Å.", "With self-interaction taken out, the study in r²SCAN traps a hole 1.12 eV from the valence-band top, at a charge of −1. Methods can differ by half an eV or more on such a carrier, even on one structure."]}, "run_times": {"this_property": ["Our DFT code, r²SCAN single point (6 atoms, 72 k-points): 6 s on 4 vCPUs (Intel Xeon).", "Our DFT code, HSE06 single point with band energies (6 atoms, 144 k-points, bands at 4 k-points): 75 s on 16 vCPUs (Intel Xeon).", "Our DFT code, r²SCAN single point with band energies (6 atoms, 144 k-points, bands at 4 k-points): 6 s on 4 vCPUs (Intel Xeon).", "Our DFT code, r²SCAN DFPT Γ-point phonons, permittivity and Born charges with their ground state (6 atoms, 243 k-points, 576-point k-mesh for the density and further k-points of its own for the field's response): 56 s on 16 vCPUs (Intel Xeon).", "pydefect, finite-size charge corrections, 46 runs: 1 to 5 s each on 4 vCPUs, summing to 1.8 min.", "Its runs, timed or not, include those on the perfect crystal, and the semilocal search for the defect's structures."]}}